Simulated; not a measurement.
{"formula": "Sr12Au5N2", "space_group": "C2/m", "property": "electric field gradients and quadrupole couplings", "method": {"name": "r²SCAN", "program": "dft", "known_error": "In our tests on 74 crystals, 83 quadrupole couplings of various elements lay typically 10% from the measured ones, and within 25% four times in five, though small ones can be far off."}, "notes": ["The gradients are for atoms at rest. Vzz is the tensor's principal value of largest size. A coupling is the size of eQVzz/h, for the isotope's tabulated quadrupole moment Q (Stone, IAEA, INDC(NDS)-0833, 2021). A site's number counts its element's sites in the structure's order. The gradients are calculated with harder PAW data than usual, which can change the gradients at elements other than Au by about a tenth.", "Spin–orbit coupling is left out, which can move the gradients at and beside Au. In our tests it moved some heavy elements' by next to nothing, and Bi's in Bi₂Se₃ by over half."], "caution": "Some of these results are doubtful; see the notes after them.", "structure": {"cell": {"a": 17.096, "b": 7.978, "c": 9.829, "beta": 106.86}, "sites": [["Sr", "4i", 0.0024, 0, 0.3224], ["Sr", "4i", 0.4999, 0, 0.6842], ["Sr", "8j", 0.1493, 0.2493, 0.0725], ["Sr", "8j", 0.1592, 0.2577, 0.5819], ["Au", "2a", 0, 0, 0], ["Au", "4i", 0.307, 0, 0.1484], ["Au", "4i", 0.3102, 0, 0.6601], ["N", "4h", 0, 0.2456, 0.5]], "relaxed_in": "r²SCAN", "starting_structure": "a calculated one from the Alexandria database"}, "values": {"sites": {"Sr1": {"Vzz_1e21_V_per_m2": 13.1, "asymmetry": 0.23, "isotope": "87Sr", "quadrupole_coupling_size_MHz": 96.3, "highest_NQR_line_MHz": 16.0}, "Sr2": {"Vzz_1e21_V_per_m2": 3.44, "asymmetry": 0.3, "isotope": "87Sr", "quadrupole_coupling_size_MHz": 25.3, "highest_NQR_line_MHz": 4.19}, "Sr3": {"Vzz_1e21_V_per_m2": 2.17, "asymmetry": 0.49, "isotope": "87Sr", "quadrupole_coupling_size_MHz": 16.0, "highest_NQR_line_MHz": 2.61}, "Sr4": {"Vzz_1e21_V_per_m2": -8.92, "asymmetry": 0.28, "isotope": "87Sr", "quadrupole_coupling_size_MHz": 65.8, "highest_NQR_line_MHz": 10.9}, "N": {"Vzz_1e21_V_per_m2": -0.45, "asymmetry": 0.49, "isotope": "14N", "quadrupole_coupling_size_MHz": 0.224, "highest_NQR_line_MHz": 0.196}}}, "ground_state": {"method": "r²SCAN", "program": "dft", "energy_above_hull_meV_per_atom": 43, "magnetic_order": "none"}, "notes_on_the_results": {"notes": ["At Au2, a coarser mesh of k-points changes the gradient by 24%.", "At Au3, a coarser mesh of k-points changes the gradient by 13%.", "By Löwdin's projections, Au1's d orbitals hold 9.70 electrons, and dxy + dx²−y² − (dxz + dyz)/2 − dz² is +0.01, with z along the axis of Vzz; Au2's d orbitals hold 9.70 electrons, and dxy + dx²−y² − (dxz + dyz)/2 − dz² is 0.00, with z along the axis of Vzz; Au3's d orbitals hold 9.69 electrons, and dxy + dx²−y² − (dxz + dyz)/2 − dz² is 0.00, with z along the axis of Vzz. These counts move charge from anions to cations, so they compare only between sites with like neighbours, and to about 0.03 electron. A positive imbalance makes Vzz more positive, but uneven p orbitals, which aren't counted, often outweigh it.", "At Sr1, Sr2, Sr3, Sr4 and N, a coarser mesh of k-points may change the gradient by up to a quarter, or by 0.04 × 10²¹ V/m² where it is small."]}, "run_times": {"this_property": ["r²SCAN single point with electric field gradients, 2 runs (19 atoms, 800 eV cutoff): 1.9 min (135 k-points) and 3.6 min (300 k-points) on 16 vCPUs (Intel Xeon).", "r²SCAN single point (19 atoms, 135 k-points): 59 s on 16 vCPUs (Intel Xeon).", "Together these used 1.7 vCPU-hours."]}}